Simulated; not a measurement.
{"formula": "CrPS4", "space_group": "C2/m", "property": "effective masses", "method": {"name": "r²SCAN+rVV10 without spin–orbit coupling or phonons, as the bare bands' conductivity masses, averaged over each edge's carriers at 300 K", "program": "The DFT code and BoltzTraP2 26.3.1", "known_error": "We have no test on magnets, whose masses depend strongly on the functional."}, "notes": ["The layers lie in the ab plane.", "A carrier's mass is the harmonic mean over directions.", "The distance to the next band is the least at one k-point, among the states within 0.1 eV of the edge.", "The moments are held in their order, which a real crystal may have lost at 300 K. Another order, even of nearly the same energy, can halve or double a heavy mass.", "Values are capped at 50 mₑ. A heavier mass is only rough, and the interpolation's noise can make it far too light.", "The remaining notes are on the crystal's structure and ground state.", "Without a U, the gap in r²SCAN+rVV10 of a compound with moments on an open d shell can be several times too narrow.", "r²SCAN+rVV10 can choose the wrong magnetic order, or give one to a crystal that really has none."], "values": {"electron_mass_mₑ": 1.2, "electron_masses_by_direction_mₑ": {"along b": 0.69, "along a": 1.0, "normal to the ab plane": 14}, "electron_mass_within_layers_mₑ": 0.82, "electron_density_of_states_mass_mₑ": 1.5, "effective_density_of_conduction_states_at_300_K_per_cm3": 4.4e+19, "distance_to_the_next_conduction_band_of_its_spin_eV": 0.14, "hole_mass_mₑ": 1.7, "hole_masses_by_direction_mₑ": {"along b": 0.92, "along a": 1.5, "along c": "over 50"}, "hole_mass_within_layers_mₑ": 1.1, "hole_density_of_states_mass_mₑ": 2.1, "effective_density_of_valence_states_at_300_K_per_cm3": 7.8e+19, "distance_to_the_next_valence_band_of_its_spin_eV": 0.15}, "structure": {"cell": {"a": 10.878, "b": 7.267, "c": 6.15, "beta": 92.06}, "sites": [["Cr", "4g", 0, 0.2453, 0], ["P", "4i", 0.2024, 0, 0.8359], ["S", "4i", 0.1294, 0, 0.1457], ["S", "4i", 0.3935, 0, 0.8097], ["S", "8j", 0.1343, 0.2335, 0.7013]], "relaxed_in": "r²SCAN+rVV10", "starting_structure": "a measured one from the Crystallography Open Database"}, "ground_state": {"method": "r²SCAN+rVV10", "program": "dft", "energy_above_hull_meV_per_atom": 0, "magnetic_order": "antiferromagnetic"}, "notes_on_the_results": {"notes": ["Holes: 0.92 mₑ along b, 1.53 along a and 72 along c, with a harmonic mean of 1.71. Within the layers the mass runs from 0.92 mₑ along b to 1.53 along a, with a harmonic mean of 1.15. Their density-of-states mass, with all bands and valleys, is 2.13 mₑ. At the edge's own wavevector, the next band of its spin lies 0.23 eV lower. Among the states within 0.1 eV of the edge, that vertical distance falls to about 0.15 eV.", "The magnetic cell is twice as large as the crystal's primitive cell. That folds the bands, so the next band can be the same one, brought from another wavevector.", "The remaining notes are on the crystal's structure and ground state.", "The crystal's relaxation began in space group C2 with 12 atoms in the primitive cell, and ended within 0.03 Å of the higher symmetry of space group C2/m."]}, "run_times": {"this_property": ["r²SCAN+rVV10 single point with band energies, 5 runs (24 atoms, 96 k-points, spin-polarised): from 59 s (bands at 39 k-points) to 2.9 min (bands at 320 k-points) on 16 vCPUs, summing to 8.6 min.", "BoltzTraP2, band interpolation and Boltzmann transport (24 atoms, 14 bands, 454 irreducible k-points): 8 s on 4 vCPUs (AMD EPYC).", "Together these used 2.3 vCPU-hours."]}}